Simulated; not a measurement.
{"formula": "CdSnP2", "space_group": "I-42d", "property": "relaxed structure and ground state", "method": {"name": "LDA", "program": "dft", "in_general": "The crystal is relaxed with density functional theory in a plane-wave PAW code, using LDA, the local density approximation, with spin. DFT starts from a learned potential's guess (PET-MAD or PET-OMat) where that lies near the starting structure, and from the starting structure too where the guess goes far. A few collinear magnetic orders are tried wherever a moment survives, and the relaxation keeps the starting symmetry unless such an order lowers it. All this is at 0 K, for perfectly ordered crystals, without zero-point energy, spin–orbit coupling, a Hubbard U or long-range dispersion forces.", "caveats": ["Its PAW files were made for PBE, and in tests two programs' LDA formation energies typically differed by 0.01 eV per atom, and by 0.02 in oxides."]}, "values": {"volume_Å3_per_atom": 24.37, "density_g_per_cm3": 4.99, "formation_energy_eV_per_atom": -0.083, "band_gap_eV": 0.35, "least_direct_gap_eV": 0.35, "magnetic_order": "none"}, "structure": {"cell": {"a": 5.828, "c": 11.478}, "sites": [["Cd", "4a", 0, 0, 0], ["Sn", "4b", 0, 0, 0.5], ["P", "8d", 0.2523, 0.25, 0.125]], "relaxed_in": "LDA", "starting_structure": "a calculated one from the Materials Project", "before_relaxation": {"space_group": "I-42d", "cell": {"a": 5.931, "c": 11.618}, "sites": [["Cd", "4a", 0, 0, 0], ["Sn", "4b", 0, 0, 0.5], ["P", "8d", 0.2582, 0.25, 0.125]]}}, "notes_on_the_results": {"notes": ["Relaxed CdSnP₂: space group I-42d, 8 atoms in the primitive cell, 24.37 Å³ per atom, 4.99 g/cm³", "Neighbours: Cd has 4 P at 2.52 Å [CdP₄ tetrahedron]. Sn has 4 P at 2.50 Å [SnP₄ tetrahedron]. P has 2 Sn at 2.50 Å and 2 Cd at 2.52 Å.", "Formation energy: −0.083 eV per atom, from hcp Cd (space group P6_3/mmc), white Sn (space group I4_1/amd; LDA puts this form 18 meV per atom lower than grey Sn) and black P (space group Cmce; measured enthalpies start from red P or else from white P, which lies higher).", "Magnetism: no moments survive from a start with parallel spins.", "Band gap (LDA): 0.35 eV, direct, at Γ."]}, "run_times": {"this_calculation": ["LDA single point, 5 runs (8 atoms): from 2 s (75 k-points, light settings) to 13 s (256 k-points) on 4 vCPUs, summing to 35 s.", "LDA relaxation (8 atoms, 5×5×5 k-mesh, 4 steps): 14 s on 4 vCPUs (AMD EPYC).", "LDA single point with band energies, 3 runs (8 atoms, 147 k-points): from 4 s (bands at 3 k-points) to 23 s (bands at 70 k-points) on 4 vCPUs (AMD EPYC), summing to 32 s.", "Together these used 5.4 vCPU-minutes."]}}